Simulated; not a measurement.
{"formula": "Y2Ti2GeSi", "space_group": "P4mm", "property": "a calculation that gave no result", "of": {"calculation": "the spins' linear response", "settings": {"transition": "Néel", "functional": "r2SCAN"}}, "method": {"name": "the spins' linear response, for the crystal as relaxed in r²SCAN", "program": "dft"}, "notes": ["The remaining notes are on the crystal's structure and ground state.", "r²SCAN can give a metal moments that are too large, or that the real one lacks, and can choose the wrong order."], "structure": {"cell": {"a": 4.032, "c": 7.707}, "sites": [["Y", "1a", 0, 0, 0], ["Y", "1b", 0.5, 0.5, 0.3033], ["Ti", "2c", 0.5, 0, 0.6555], ["Ge", "1a", 0, 0, 0.4133], ["Si", "1b", 0.5, 0.5, 0.8893]], "relaxed_in": "r²SCAN", "starting_structure": "a calculated one from the Open Quantum Materials Database"}, "ground_state": {"method": "r²SCAN", "program": "dft", "energy_above_hull_meV_per_atom": 0, "magnetic_order": "antiferromagnetic"}, "notes_on_the_results": {"notes": ["The calculation in r²SCAN gave no ordering temperature. The response couldn't be completed, as happens where a moment dies on the finer mesh or the state is unstable, so there are no values."]}, "run_times": {"this_calculation": ["r²SCAN single point (12 atoms, 64 k-points, spin-polarised, light settings): 18 s on 4 vCPUs (AMD EPYC).", "r²SCAN single point with exchange couplings, stopped by an error (12 atoms, 432 k-points, spin-polarised): 3.2 min on 16 vCPUs (AMD EPYC).", "Together these used 53 vCPU-minutes."]}}